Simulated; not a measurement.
{"material": "amorphous Hf₅₅Zr₄₅ oxide", "family": "optical oxide films and glasses", "design": {"base": "Zr", "second": "Hf", "second_percent": 55, "third": null, "third_percent": 0, "fourth": null, "fourth_percent": 0}, "nominal_atomic_percent": {"Hf": 18.33, "O": 66.67, "Zr": 15.0}, "method": "One cell of this glass, which learned potentials quenched from the melt and DFT then relaxed. One cell's values scatter about the glass's. Springs kept the hot anions from pairing. So fast a quench leaves more disorder than a real glass has, and the composition may really crystallise or unmix. VASP then calculated the cells in r²SCAN+rVV10 at one k-point, without spin. A cell counts as relaxed if no force is over 0.15 eV/Å. A learned potential proposes how the ions follow a strain or a field, and directions in which it slides are pinned. That can leave one cell's modulus a fifth too high. The moduli are Voigt's averages, an upper bound. Neighbours are counted within 1.32 times the cation's usual distance to its three nearest anions, and their means are over the cations. The mean bond length averages each kind of bond's median. The formation energy is from the elements' crystals and molecules, whose runs had their own cutoff and k-meshes, with no correction. The electrons' responses are plain r²SCAN's. The spectrum is of independent electrons on a finer mesh, with the empty bands raised by HSE06's shift. Tauc's line is fitted where α is 30,000 to 200,000 per cm, and no gap is given where it ends well below the cells' lowest transitions. The index is at 633 nm, from ε∞ in a finite field, with that spectrum's dispersion.", "check_against_measurements": {"summary": "Against measurements on dense films and bulk glasses of oxides and oxynitrides, this method's mean error, and its root-mean-square error in a change, were: density 1% low and 5% (45 cases); Young's modulus 18% low and 21% (29 cases); index 1% high and 3% (34 cases); dielectric constant κ 3% low and 37% (76 cases); Tauc gap 13% low and 23% (31 cases, and 1 with no value). Over amorphous materials of all sorts, they were 1% high and 2% for 50 bond lengths, and 1% high and 13% for 53 coordination numbers. No formation energy or thermal conductivity was compared.", "properties": {"density": {"bar": "met", "least_change_taken_as_resolved": "12%"}, "Young's modulus": {"bar": "missed, with an error in a change of 21% (23% among films), against a bar of 11% and 64% for predicting no change", "least_change_taken_as_resolved": "26%"}, "refractive index": {"bar": "missed, with an error in a change of 4.1% among films, against a bar of 3.5% and 19% for predicting no change", "least_change_taken_as_resolved": "7%"}, "dielectric constant κ": {"bar": "missed, with an error in a change of 37% (45% among films), against a bar of 15% and 90% for predicting no change", "least_change_taken_as_resolved": "57%"}, "Tauc gap": {"bar": "missed, with an error in a change of 23%, against a bar of 9% and 39% for predicting no change", "least_change_taken_as_resolved": "26%"}, "mean bond length": {"bar": "missed, with an error in a change of 2.7% among films, against a bar of 2% and 22% for predicting no change", "least_change_taken_as_resolved": "4%"}, "mean coordination number": {"bar": "missed, with an error in a change of 13% (15% among films), against a bar of 10% and 69% for predicting no change", "least_change_taken_as_resolved": "17%"}}}, "known_limit": "In the comparison with measurements, five of nine films with much La or Zr had a calculated κ of 1.6 to 1.8 times the measured one, though two of LaLuO₃ had a third too little. So a rise in κ that comes from adding either may not be real.", "atoms_in_the_cell": {"Hf": 19, "O": 68, "Zr": 15}, "density_g_per_cm3": 7.72, "youngs_modulus_gpa": 143.315, "mean_coordination": 6.559, "mean_bond_length_angstrom": 2.114, "formation_energy_ev_per_atom": -3.691, "static_dielectric_constant": 22.278, "refractive_index": 2.145, "tauc_gap_ev": 5.16, "bulk_modulus_gpa": 127.76, "shear_modulus_gpa": 54.574, "electronic_dielectric_constant": 4.453, "hse06_gap_between_levels_at_gamma_ev": 4.615, "failures": [], "structure_from_the_learned_potential": {"cubic_cell_side_angstrom": 10.824, "positions_angstrom": {"Hf": [[0.563, 0.937, 9.142], [9.652, 0.745, 5.808], [3.984, 3.77, 4.707], [10.668, 9.293, 3.443], [8.827, 9.83, 0.729], [2.185, 10.678, 1.534], [3.374, 6.147, 7.498], [6.091, 6.905, 9.526], [3.274, 9.649, 9.555], [7.533, 1.688, 3.232], [2.801, 6.765, 10.734], [10.236, 1.77, 1.278], [6.437, 2.424, 6.354], [5.508, 1.147, 0.175], [4.142, 3.842, 9.735], [10.217, 6.772, 5.491], [5.333, 8.689, 1.4], [8.622, 6.482, 2.395], [8.676, 4.961, 7.84]], "O": [[4.543, 8.193, 10.281], [6.435, 0.092, 3.812], [5.418, 4.716, 0.354], [4.507, 6.155, 4.248], [2.43, 4.499, 8.57], [2.966, 7.495, 6.044], [5.361, 6.537, 7.379], [7.206, 4.815, 2.396], [4.241, 5.905, 9.435], [0.76, 6.386, 10.393], [1.772, 1.872, 7.791], [10.761, 10.449, 1.625], [0.421, 3.876, 1.754], [9.373, 8.613, 10.017], [9.76, 0.54, 10.314], [4.701, 9.117, 3.272], [2.073, 0.291, 10.359], [0.3, 10.165, 5.447], [0.68, 2.549, 10.416], [7.856, 3.287, 7.622], [0.11, 2.373, 5.493], [6.901, 7.06, 3.537], [0.046, 7.531, 7.28], [7.179, 0.088, 10.377], [7.539, 5.467, 9.364], [5.28, 0.491, 6.268], [4.632, 0.394, 9.17], [0.942, 7.746, 4.59], [8.238, 6.152, 6.264], [9.114, 10.652, 3.897], [9.122, 5.413, 0.745], [6.472, 2.343, 1.607], [1.256, 1.566, 2.128], [3.799, 2.378, 0.207], [4.275, 4.006, 2.689], [2.761, 4.694, 6.142], [6.154, 8.516, 5.648], [8.487, 0.825, 1.653], [4.692, 2.918, 7.915], [5.79, 4.382, 5.767], [6.785, 8.498, 8.667], [9.586, 8.225, 1.936], [9.397, 2.674, 3.003], [3.179, 10.015, 7.56], [3.826, 7.104, 1.768], [9.86, 5.61, 3.661], [7.09, 0.933, 7.73], [1.854, 9.128, 2.756], [8.202, 9.987, 6.16], [2.04, 3.797, 3.749], [8.066, 1.993, 5.258], [3.005, 9.812, 5.011], [4.264, 10.308, 0.75], [3.352, 1.976, 5.485], [7.166, 9.311, 1.902], [10.786, 4.875, 5.88], [0.831, 9.825, 8.411], [5.601, 2.34, 4.374], [3.541, 1.082, 2.63], [10.494, 4.442, 8.505], [9.168, 8.074, 4.376], [9.797, 1.206, 7.82], [6.419, 2.658, 9.908], [2.608, 4.734, 0.411], [1.91, 8.656, 0.039], [6.463, 7.027, 0.778], [9.029, 3.034, 10.641], [2.478, 7.604, 8.655]], "Zr": [[5.351, 5.654, 2.287], [7.349, 4.036, 0.492], [6.575, 9.849, 7.239], [2.539, 3.172, 1.801], [1.653, 9.063, 6.536], [3.708, 1.209, 7.414], [4.42, 0.403, 4.273], [8.175, 1.55, 9.258], [0.003, 4.514, 10.692], [0.253, 8.086, 9.335], [0.013, 3.763, 3.959], [6.216, 6.387, 5.536], [3.145, 8.005, 4.008], [7.428, 9.185, 4.15], [1.184, 3.724, 7.095]]}}, "structure_relaxed_by_dft": {"cubic_cell_side_angstrom": 10.795, "positions_angstrom": {"Hf": [[0.565, 0.926, 9.122], [9.616, 0.749, 5.786], [3.962, 3.769, 4.689], [10.635, 9.28, 3.435], [8.792, 9.812, 0.723], [2.166, 10.618, 1.5], [3.36, 6.125, 7.491], [6.077, 6.871, 9.498], [3.28, 9.603, 9.517], [7.503, 1.717, 3.22], [2.792, 6.738, 10.721], [10.204, 1.768, 1.285], [6.411, 2.433, 6.347], [5.492, 1.133, 0.176], [4.167, 3.817, 9.694], [10.165, 6.755, 5.456], [5.324, 8.656, 1.397], [8.581, 6.481, 2.365], [8.683, 4.954, 7.806]], "O": [[4.55, 8.152, 10.256], [6.413, 0.113, 3.772], [5.401, 4.711, 0.359], [4.487, 6.111, 4.243], [2.429, 4.478, 8.559], [2.964, 7.47, 6.034], [5.34, 6.521, 7.379], [7.196, 4.786, 2.397], [4.226, 5.876, 9.419], [0.761, 6.386, 10.387], [1.766, 1.862, 7.775], [10.731, 10.415, 1.616], [0.412, 3.842, 1.769], [9.346, 8.612, 9.973], [9.736, 0.544, 10.293], [4.708, 9.086, 3.27], [2.094, 0.295, 10.308], [0.304, 10.154, 5.419], [0.7, 2.527, 10.412], [7.855, 3.281, 7.606], [0.109, 2.367, 5.481], [6.874, 7.045, 3.537], [0.034, 7.495, 7.26], [7.161, 0.088, 10.343], [7.532, 5.439, 9.333], [5.268, 0.501, 6.229], [4.649, 0.359, 9.121], [0.937, 7.737, 4.598], [8.207, 6.153, 6.248], [9.089, 10.642, 3.885], [9.113, 5.402, 0.743], [6.44, 2.333, 1.583], [1.255, 1.535, 2.131], [3.786, 2.36, 0.175], [4.26, 3.98, 2.672], [2.736, 4.687, 6.126], [6.113, 8.501, 5.652], [8.451, 0.823, 1.655], [4.683, 2.903, 7.868], [5.775, 4.38, 5.768], [6.769, 8.466, 8.65], [9.551, 8.213, 1.925], [9.358, 2.681, 2.997], [3.189, 9.969, 7.523], [3.822, 7.079, 1.77], [9.842, 5.619, 3.637], [7.062, 0.939, 7.712], [1.852, 9.095, 2.756], [8.162, 9.969, 6.142], [2.034, 3.778, 3.739], [8.038, 1.989, 5.246], [2.993, 9.791, 4.994], [4.254, 10.268, 0.745], [3.328, 1.965, 5.458], [7.141, 9.295, 1.897], [10.695, 4.851, 5.894], [0.851, 9.797, 8.385], [5.576, 2.353, 4.368], [3.55, 1.086, 2.584], [10.479, 4.419, 8.51], [9.136, 8.073, 4.359], [9.772, 1.207, 7.8], [6.375, 2.669, 9.87], [2.584, 4.719, 0.421], [1.923, 8.653, 0.062], [6.487, 6.992, 0.79], [9.013, 3.015, 10.615], [2.475, 7.584, 8.654]], "Zr": [[5.34, 5.625, 2.291], [7.339, 4.038, 0.474], [6.532, 9.831, 7.242], [2.539, 3.134, 1.785], [1.646, 9.035, 6.498], [3.687, 1.188, 7.379], [4.399, 0.404, 4.243], [8.159, 1.556, 9.226], [0.038, 4.5, 10.677], [0.249, 8.057, 9.291], [0.005, 3.76, 3.946], [6.2, 6.381, 5.527], [3.137, 7.975, 4.001], [7.391, 9.184, 4.15], [1.169, 3.712, 7.084]]}}, "run_times": ["melt and quench on the learned potential PET-MAD-S 1.6, 6 runs (99 to 102 atoms): 3,356 to 3,917 s each on 4 vCPUs (Intel Xeon).", "r²SCAN+rVV10 relaxation in VASP, 6 runs (99 to 102 atoms): 248 to 521 s each on 16 vCPUs (AMD EPYC, Intel Xeon).", "r²SCAN response to a field in VASP, 4 runs (99 to 102 atoms): 916 to 1,158 s each on 16 vCPUs (Intel Xeon).", "r²SCAN+rVV10 force constants in VASP, 4 runs (99 to 102 atoms): 535 to 755 s each on 16 vCPUs (AMD EPYC, Intel Xeon).", "r²SCAN+rVV10 elastic constants in VASP, 5 runs (99 to 102 atoms): 975 to 1,605 s each on 16 vCPUs (AMD EPYC, Intel Xeon).", "HSE06 levels in VASP, 4 runs (99 to 102 atoms): 173 to 360 s each on 16 vCPUs (AMD EPYC, Intel Xeon).", "r²SCAN optical spectrum in VASP, 4 runs (99 to 102 atoms): 589 to 939 s each on 16 vCPUs (AMD EPYC, Intel Xeon).", "r²SCAN+rVV10 elastic constants in VASP, with no result: 1,509 s on 16 vCPUs (AMD EPYC)."]}